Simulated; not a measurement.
{"formula": "Ti4Nb3In", "space_group": "P4/mmm", "property": "plasma frequency and Fermi velocity", "method": {"name": "r²SCAN", "program": "The DFT code and BoltzTraP2 26.3.1", "known_error": "In our tests on 28 metals, its plasma frequencies missed the measured ones by 13% in the median and were mostly too high, most of all in the magnets Fe and FeSn, at 1.7 and 2.6 times the measured."}, "notes": ["BoltzTraP2 interpolated the bands from 144 irreducible k-points. The sums over the Fermi surface are at 300 K, without spin–orbit coupling. The plasma frequency is Drude's, unscreened. All electrons are taken to have one mean free path λ, which isn't calculated. Correlations that make electrons heavier are left out.", "These are the figures of the magnetic order that is given, and can change much with that order.", "The remaining notes are on the crystal's structure and ground state.", "r²SCAN can give a metal moments that are too large, or that the real one lacks, and can choose the wrong order."], "values": {"plasma_frequency_eV": 3.13, "rms_fermi_velocity_1e5_m_per_s": 2.57, "resistivity_times_mean_free_path_1e-16_ohm_m2": 14.2, "lowest_plasma_frequency_eV": 2.99, "highest_plasma_frequency_eV": 3.2, "resistivity_times_mean_free_path_along_best_axis_1e-16_ohm_m2": 13.6, "resistivity_times_mean_free_path_along_worst_axis_1e-16_ohm_m2": 15.6}, "structure": {"cell": {"a": 4.636, "c": 6.643}, "sites": [["Ti", "4i", 0, 0.5, 0.2384], ["Nb", "1a", 0, 0, 0], ["Nb", "1b", 0, 0, 0.5], ["Nb", "1c", 0.5, 0.5, 0], ["In", "1d", 0.5, 0.5, 0.5]], "relaxed_in": "r²SCAN", "starting_structure": "a calculated one from the Alexandria database"}, "ground_state": {"method": "r²SCAN", "program": "dft", "energy_above_hull_meV_per_atom": 37, "magnetic_order": "antiferromagnetic"}, "notes_on_the_results": {"notes": ["The plasma frequency is 3.20 eV in the ab plane and 2.99 along c, with a root mean square of 3.13. On their own k-mesh, these sums have 1.01 states per eV and atom at the Fermi level.", "The resistivity times λ is 13.6 × 10⁻¹⁶ Ω m² in the ab plane and 15.6 along c, with a harmonic mean of 14.2."]}, "run_times": {"this_property": ["r²SCAN single point with band energies, 3 runs (8 atoms, 640 k-points, spin-polarised): from 15 s (bands at 60 k-points) to 35 s (bands at 320 k-points) on 16 vCPUs (AMD EPYC), summing to 69 s.", "BoltzTraP2, band interpolation and Boltzmann transport, 2 runs (8 atoms, 14 bands): 3 s (60 irreducible k-points) and 3 s (144 irreducible k-points) on 4 vCPUs (AMD EPYC).", "Together these used 19 vCPU-minutes."]}}